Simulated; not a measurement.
{"formula": "Al2Si2O7", "space_group": "C2/m", "property": "Bader charges", "method": {"name": "r²SCAN, with Bader's analysis of the density", "program": "our DFT code", "known_error": "In our tests on over 100 crystals, our DFT code's and VASP's mean charges of an element differed by 0.01 e in the median, and by about 0.3 e at most, in perchlorates, where our DFT code's match a calculation with all the electrons."}, "notes": ["A Bader charge is not an oxidation state: in a salt it's usually smaller, and in an alloy it also counts how the atoms share the space.", "Our own script averages the atoms' charges, and gives any maximum of the density on a bond between two like atoms of a non-metal or metalloid to those atoms.", "The remaining notes are on the crystal's structure and ground state.", "The gap in r²SCAN is typically 20 to 30% too narrow, by our tests."], "structure": {"cell": {"a": 6.014, "b": 7.963, "c": 4.63, "beta": 104.07}, "sites": [["Al", "4g", 0, 0.3137, 0], ["Si", "4i", 0.233, 0, 0.4004], ["O", "2c", 0, 0, 0.5], ["O", "4i", 0.413, 0, 0.7333], ["O", "8j", 0.2307, 0.1702, 0.2038]], "relaxed_in": "r²SCAN", "starting_structure": "a calculated one from the Open Quantum Materials Database"}, "values": {"mean_charges_e": {"Al": 2.6, "Si": 3.35, "O": -1.7}, "mean_basin_volumes_Å3": {"Al": 3.5, "Si": 2.6, "O": 13.6}}, "ground_state": {"method": "r²SCAN", "program": "our DFT code", "energy_above_hull_meV_per_atom": 81, "magnetic_order": "none"}, "notes_on_the_results": {"notes": ["The remaining notes are on the crystal's structure and ground state.", "Another structure of this formula, one from the Materials Project in space group C2/c, lies 73 meV per atom below the crystal."]}, "run_times": {"this_property": ["Our DFT code, r²SCAN single point with Bader charges (11 atoms, 392 k-points): 14 s on 4 vCPUs (AMD EPYC)."]}}